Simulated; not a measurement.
{"formula": "C7H9N2NaO6", "space_group": "P-1", "property": "Seebeck coefficient against doping and temperature", "of": {"carriers": "holes"}, "method": {"name": "Boltzmann equation at a constant relaxation time, on HSE06's bands with spin–orbit coupling, as our own script fitted them to its levels and r²SCAN's", "program": "The DFT code and BoltzTraP2 26.3.1", "known_error": "In our only tests with gaps over 1 eV in r²SCAN, on three oxides and TiCoSb, whose gaps reach 2.2 eV, it fell short of all 14 measured coefficients, typically by a third. Our checks add no k-points between the lines that a note describes, so a value can occasionally be off by several times what they show, above all where many bands cross near an edge, as in a supercell."}, "notes": ["Each mass is that of one parabolic band with as many holes and the same conductivity or Seebeck coefficient.", "While one sign of carrier conducts, the coefficient depends on how the relaxation time changes with energy, and not on its length. The second set of values has scattering in proportion to the density of states, which in doped crystals missed measurements by more, nearly always falling short, and sometimes had the wrong sign.", "The highest power factor is sought among the dopings of 10¹⁷ to 10²¹ per cm³ that give the coefficient the carriers' own sign, and leave the Fermi level within 0.5 eV of the gap.", "Doping only moves the Fermi level in the static crystal's bands, which is crude at 10²¹ per cm³. Phonon drag and polarons are left out, and whether the crystal can be so doped or so heated isn't calculated.", "The remaining notes are on the crystal's structure and ground state.", "The gap in r²SCAN+rVV10 is typically 20 to 30% too narrow, by our tests."], "caution": "Some of these results are doubtful; see the notes after them.", "values": {"net_doping_per_cm3": [1e+18, 1e+19, 1e+20, 1e+21], "seebeck_coefficient_microvolt_per_K": {"300 K": [700, 502, 302, 91], "600 K": [738, 539, 340, 135], "900 K": [757, 558, 359, 152]}, "seebeck_coefficient_with_scattering_by_density_of_states_microvolt_per_K": {"300 K": [740, 541, 341, 132], "600 K": [790, 591, 392, 186], "900 K": [804, 605, 405, 193]}, "seebeck_coefficient_by_axis_microvolt_per_K": {"best conducting": {"300 K": [701, 502, 302, 92], "600 K": [738, 540, 340, 135], "900 K": [757, 558, 359, 152]}, "second": {"300 K": [null, null, null, null], "600 K": [null, null, null, null], "900 K": [null, null, null, null]}, "third": {"300 K": [null, null, null, null], "600 K": [null, null, null, null], "900 K": [null, null, null, null]}}, "conductivity_over_relaxation_time_1e18_per_ohm_m_s": {"300 K": [0.0061, 0.061, 0.61, 5.8], "600 K": [0.0059, 0.059, 0.59, 5.8], "900 K": [0.0059, 0.059, 0.59, 5.9]}, "conductivity_over_relaxation_time_by_axis_1e18_per_ohm_m_s": {"best conducting": {"300 K": [0.018, 0.18, 1.8, 17], "600 K": [0.018, 0.18, 1.8, 17], "900 K": [0.018, 0.18, 1.8, 18]}, "second": {"300 K": [null, null, null, null], "600 K": [null, null, null, null], "900 K": [null, null, null, null]}, "third": {"300 K": [null, null, null, null], "600 K": [null, null, null, null], "900 K": [null, null, null, null]}}, "fermi_level_below_the_valence_band_top_eV": {"300 K": [-0.16, -0.11, -0.04, 0.05], "600 K": [-0.36, -0.24, -0.12, 0.04], "900 K": [-0.56, -0.38, -0.19, 0.03]}, "conductivity_mass_in_electron_masses": {"300 K": [4.6, 4.6, 4.6, 4.9], "600 K": [4.8, 4.8, 4.8, 4.8], "900 K": [4.8, 4.8, 4.8, 4.7]}, "seebeck_mass_in_electron_masses": {"300 K": [5.0, 4.9, 4.8, 3.2], "600 K": [3.3, 3.3, 3.2, 2.6], "900 K": [2.6, 2.6, 2.5, 2.1]}, "highest_power_factor_over_relaxation_time_1e10_W_per_m_K2_s": {"300 K": 7.6, "600 K": 12, "900 K": 14}, "doping_at_that_power_factor_per_cm3": {"300 K": 4e+20, "600 K": 6e+20, "900 K": 7e+20}, "seebeck_coefficient_at_that_power_factor_microvolt_per_K": {"300 K": 188, "600 K": 180, "900 K": 185}, "gap_of_these_bands_eV": 2.17}, "structure": {"cell": {"a": 6.45, "b": 6.84, "c": 11.637, "alpha": 74.85, "beta": 85.62, "gamma": 66.86}, "sites": [["Na", "2i", 0.2262, 0.0805, 0.4406], ["C", "2i", 0.2091, 0.2002, 0.9507], ["C", "2i", 0.2291, 0.0363, 0.053], ["C", "2i", 0.2475, 0.1495, 0.8397], ["C", "2i", 0.2831, 0.8182, 0.0526], ["C", "2i", 0.3053, 0.9286, 0.8367], ["C", "2i", 0.3182, 0.7702, 0.9429], ["C", "2i", 0.3674, 0.8538, 0.7242], ["O", "2i", 0.1376, 0.2894, 0.1668], ["O", "2i", 0.163, 0.7546, 0.5199], ["O", "2i", 0.2118, 0.95, 0.2582], ["O", "2i", 0.2106, 0.4521, 0.3957], ["O", "2i", 0.3972, 0.6568, 0.7291], ["O", "2i", 0.3944, 0.985, 0.6314], ["N", "2i", 0.1903, 0.0962, 0.1665], ["N", "2i", 0.222, 0.3156, 0.7387], ["H", "2i", 0.0799, 0.535, 0.3407], ["H", "2i", 0.1628, 0.3678, 0.9557], ["H", "2i", 0.1914, 0.6388, 0.4785], ["H", "2i", 0.2659, 0.6922, 0.5892], ["H", "2i", 0.2468, 0.4468, 0.7506], ["H", "2i", 0.2988, 0.6935, 0.1345], ["H", "2i", 0.3004, 0.2579, 0.668], ["H", "2i", 0.3448, 0.435, 0.347], ["H", "2i", 0.3602, 0.6041, 0.9363]], "relaxed_in": "r²SCAN+rVV10", "starting_structure": "a measured one from the Crystallography Open Database"}, "ground_state": {"method": "r²SCAN+rVV10", "program": "dft", "energy_above_hull_meV_per_atom": 259, "magnetic_order": "none"}, "notes_on_the_results": {"notes": ["The bands are r²SCAN's, corrected by a fit to HSE06's own levels at 37 k-points. Near the edges the fit misses a point that is left out of it by about 1 meV, on average.", "The bands have a gap of 2.17 eV, against a gap of 1.40 eV in r²SCAN with spin–orbit coupling.", "Within 0.3 eV of their top, the valence bands have maxima at the zone-boundary point k = (0, 0.5, 0) (one valley). Here k is in the reciprocal axes of the conventional cell. Valleys with a barrier of under 15 meV between them count as one. Where two bands cross, the interpolation can make the crossing look like a valley.", "The sums count the calculated bands' states within 1.2 eV of the band edges, with BoltzTraP2's limit on the Fermi function's argument (fd._FD_XMAX) set to 60. For the second set, our script finds the mean squared velocity at each energy in bins of 0.005 meV, on up to eight randomly shifted k-meshes.", "BoltzTraP2 interpolated the bands from 333 k-points that symmetry leaves distinct, and misses further points near the edges by about 1 meV. The crystal's lattice planes lie up to 11.2 Å apart, so each k-point near a band edge was put on a line of 12 across the zone, at right angles to those planes. As a check, the sums were repeated with lines of half as many, and with a Fourier series that is smoother from one line to the next, each time with other random shifts. That changes the given tables of Seebeck coefficients and conductivities by 5% or less, with a coefficient's size taken as at least 86 μV/K and at most 500. The values along an axis are null wherever it conducts under 2% as well as the best, since the fit's errors of a few meV can exceed the bands' own dispersion along it.", "The values without an axis are for grains of all orientations side by side. In so low a symmetry the axes are the conductivity's principal ones, which are found anew at each doping and temperature. It can conduct under 5% as well along the second and along the third as it does at best, so the coefficient there is of little use.", "The remaining notes are on the crystal's structure and ground state.", "Its volume ends 5% smaller than in the measured structure from which it began. The calculation leaves out thermal and zero-point expansion."]}, "run_times": {"this_property": ["r²SCAN single point, 2 runs (50 atoms): 9 s (24 k-points) and 18 s (90 k-points) on 16 vCPUs (AMD EPYC).", "r²SCAN single point with band energies, 2 runs (50 atoms, 24 k-points): 14 s (bands at 45 k-points) and 33 s (bands at 114 k-points) on 16 vCPUs (AMD EPYC).", "r²SCAN+SOC single point with band energies, 5 runs (50 atoms, 24 k-points): from 29 s (bands at 49 k-points) to 74 s (bands at 46 k-points) on 16 vCPUs, summing to 4.5 min.", "Gaussian-process model of a hybrid's correction to the bands, 3 runs: 1 s each on 4 vCPUs (Intel Xeon), summing to 3 s.", "HSE06+SOC single point with band energies, 4 runs (50 atoms, 12 k-points, light settings): from 83 s to 2.7 min (both of those: bands at 9 k-points) on 32 vCPUs, summing to 7.5 min.", "r²SCAN+SOC single point with band energies, 3 runs (50 atoms, 24 k-points): from 2.1 min (bands at 69 k-points) to 7.8 min (bands at 70 k-points) on 16 vCPUs (Intel Xeon), summing to 12 min.", "BoltzTraP2, band interpolation and Boltzmann transport, 3 runs (50 atoms, 4 bands): from 5 s (168 irreducible k-points) to 6 s (333 irreducible k-points) on 4 vCPUs (AMD EPYC), summing to 17 s.", "BoltzTraP2, band interpolation and search for valleys (50 atoms, 4 bands, 130 irreducible k-points): 2 s on 4 vCPUs (AMD EPYC).", "Together these used 8.8 vCPU-hours."]}}